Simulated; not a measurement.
{"material": "amorphous Y₀.₈Si₀.₂O₁.₆ on GaN", "family": "amorphous insulators on GaN and silicon carbide", "design": {"channel": "GaN", "host": "Y", "guest": "Si", "share": 0.2, "nitrogen": 0}, "what": "one periodic stack of amorphous Y₀.₈Si₀.₂O₁.₆ and GaN(0001), with two interfaces", "formula": "Ga120Y32H18N120O73Si8", "method": "Quenched from the melt with the learned potential PET-MAD, and partly relaxed in r²SCAN with the channel's inner planes held. The barriers use this stack's line-up, HSE06 edges for the channel, and dielectric-dependent PBE0 edges for the vibrating glass. The channel is two mirrored halves, whose backs are capped with hydrogen and face each other across a gap.", "check_against_measurements": {"summary": "Barriers for holes were compared with 18 photoemission values from three groups, mostly of simple oxides on GaN. A change of insulator within one group's values was 0.63 eV off, against 1.03 eV for predicting no change, but among the metal oxides alone it was hardly better than predicting no change. Barriers for electrons failed the same check (1.6 eV off, no better than no change), and oxynitrides, the interface's own dipole and the other properties are unchecked.", "properties": {"barrier for holes": {"bar": "missed, with an error in a change of 0.63 eV, where 0.5 was allowed and predicting no change gives 1.03", "least_change_taken_as_resolved": "0.65 eV"}}, "failed": {"barrier for electrons": "an error in a change of 1.63 eV, against a bar of 0.50 and 1.60 for predicting no change"}}, "known_limit": "Against 12 measured cases on GaN and SiC, ten of this method's conduction edges were within about 0.8 eV, as often high as low. MgO's was about 3 eV too low, and that of an oxide of Al and Ti 1.5 eV too high. So a change in the barrier for electrons between insulators was no better than predicting none.", "caveats": ["By our own rule, a cell is partly crystallised if its cations' strongest Bragg peak is over half a perfect crystal's. Glassy ones have 0.15 to 0.4 of it, and some lie between.", "The hybrid's gaps of these glasses can miss those of real films by about 2 eV either way. Silica's is 9.9 eV against a measured 8.9 (Afanas'ev and Stesmans, 2000), and MgO's barriers on GaN are 2.3 eV for holes and 0.1 for electrons, against a measured 1.2 and 2.8 (Supardan and colleagues, 2019)."], "quench_ps": 13.8, "partly_crystallised": false, "strongest_bragg_peak_of_the_cations": 0.287, "barriers_ev": {"electrons": 2.556, "holes": 0.563}, "r2scan_gap_at_one_k_point_ev": 1.941, "largest_force_left_ev_angstrom": 0.229, "structure_from_learned_potential": {"lattice_angstrom": [[9.567, 5.524, 0.0], [-9.567, 5.524, 0.0], [0.0, 0.0, 45.98]], "sites_fractional": [["Ga", 0.9967, 0.5019, 0.6095], ["Ga", 0.1678, 0.8356, 0.6103], ["Ga", 0.9967, 0.9965, 0.6118], ["Ga", 0.1687, 0.3339, 0.609], ["Ga", 0.3285, 0.6647, 0.6098], ["Ga", 0.3353, 0.1673, 0.6109], ["Ga", 0.4956, 0.4999, 0.6117], ["Ga", 0.664, 0.8281, 0.6076], ["Ga", 0.4969, 0.9965, 0.6076], ["Ga", 0.6656, 0.334, 0.6106], ["Ga", 0.8291, 0.6603, 0.6118], ["Ga", 0.8245, 0.1584, 0.6075], ["N", 0.1647, 0.6672, 0.596], ["N", 0.3333, 0.0006, 0.5955], ["N", 0.1647, 0.1641, 0.5974], ["N", 0.3312, 0.5002, 0.5953], ["N", 0.4964, 0.8287, 0.5956], ["N", 0.499, 0.3358, 0.5969], ["N", 0.6637, 0.6621, 0.5965], ["N", 0.8323, 0.9963, 0.5954], ["N", 0.6629, 0.1659, 0.5953], ["N", 0.8302, 0.4981, 0.5956], ["N", 0.9966, 0.8298, 0.5973], ["N", 0.9959, 0.3292, 0.5977], ["Ga", 0.1667, 0.6672, 0.5537], ["Ga", 0.3329, 0.0001, 0.5534], ["Ga", 0.1664, 0.1658, 0.5542], ["Ga", 0.3339, 0.5004, 0.5534], ["Ga", 0.4992, 0.8323, 0.5531], ["Ga", 0.4999, 0.334, 0.5543], ["Ga", 0.6663, 0.6651, 0.5539], ["Ga", 0.8341, 0.9994, 0.5532], ["Ga", 0.6661, 0.1673, 0.5531], ["Ga", 0.8327, 0.5001, 0.5536], ["Ga", 0.9992, 0.8325, 0.5545], ["Ga", 0.9999, 0.3333, 0.5539], ["N", 0.0, 0.5, 0.5398], ["N", 0.1667, 0.8333, 0.5398], ["N", 0.0, 0.0, 0.5398], ["N", 0.1667, 0.3333, 0.5398], ["N", 0.3333, 0.6667, 0.5398], ["N", 0.3333, 0.1667, 0.5398], ["N", 0.5, 0.5, 0.5398], ["N", 0.6667, 0.8333, 0.5398], ["N", 0.5, 0.0, 0.5398], ["N", 0.6667, 0.3333, 0.5398], ["N", 0.8333, 0.6667, 0.5398], ["N", 0.8333, 0.1667, 0.5398], ["Ga", 0.0, 0.5, 0.4972], ["Ga", 0.1667, 0.8333, 0.4972], ["Ga", 0.0, 0.0, 0.4972], ["Ga", 0.1667, 0.3333, 0.4972], ["Ga", 0.3333, 0.6667, 0.4972], ["Ga", 0.3333, 0.1667, 0.4972], ["Ga", 0.5, 0.5, 0.4972], ["Ga", 0.6667, 0.8333, 0.4972], ["Ga", 0.5, 0.0, 0.4972], ["Ga", 0.6667, 0.3333, 0.4972], ["Ga", 0.8333, 0.6667, 0.4972], ["Ga", 0.8333, 0.1667, 0.4972], ["N", 0.1667, 0.6667, 0.4833], ["N", 0.3333, 1.0, 0.4833], ["N", 0.1667, 0.1667, 0.4833], ["N", 0.3333, 0.5, 0.4833], ["N", 0.5, 0.8333, 0.4833], ["N", 0.5, 0.3333, 0.4833], ["N", 0.6667, 0.6667, 0.4833], ["N", 0.8333, 1.0, 0.4833], ["N", 0.6667, 0.1667, 0.4833], ["N", 0.8333, 0.5, 0.4833], ["N", 0.0, 0.8333, 0.4833], ["N", 1.0, 0.3333, 0.4833], ["Ga", 0.1667, 0.6667, 0.4408], ["Ga", 0.3333, 1.0, 0.4408], ["Ga", 0.1667, 0.1667, 0.4408], ["Ga", 0.3333, 0.5, 0.4408], ["Ga", 0.5, 0.8333, 0.4408], ["Ga", 0.5, 0.3333, 0.4408], ["Ga", 0.6667, 0.6667, 0.4408], ["Ga", 0.8333, 1.0, 0.4408], ["Ga", 0.6667, 0.1667, 0.4408], ["Ga", 0.8333, 0.5, 0.4408], ["Ga", 0.0, 0.8333, 0.4408], ["Ga", 1.0, 0.3333, 0.4408], ["N", 0.0, 0.5, 0.4268], ["N", 0.1667, 0.8333, 0.4268], ["N", 0.0, 0.0, 0.4268], ["N", 0.1667, 0.3333, 0.4268], ["N", 0.3333, 0.6667, 0.4268], ["N", 0.3333, 0.1667, 0.4268], ["N", 0.5, 0.5, 0.4268], ["N", 0.6667, 0.8333, 0.4268], ["N", 0.5, 0.0, 0.4268], ["N", 0.6667, 0.3333, 0.4268], ["N", 0.8333, 0.6667, 0.4268], ["N", 0.8333, 0.1667, 0.4268], ["Ga", 0.0, 0.5, 0.3843], ["Ga", 0.1667, 0.8333, 0.3843], ["Ga", 0.0, 0.0, 0.3843], ["Ga", 0.1667, 0.3333, 0.3843], ["Ga", 0.3333, 0.6667, 0.3843], ["Ga", 0.3333, 0.1667, 0.3843], ["Ga", 0.5, 0.5, 0.3843], ["Ga", 0.6667, 0.8333, 0.3843], ["Ga", 0.5, 0.0, 0.3843], ["Ga", 0.6667, 0.3333, 0.3843], ["Ga", 0.8333, 0.6667, 0.3843], ["Ga", 0.8333, 0.1667, 0.3843], ["N", 0.1667, 0.6667, 0.3704], ["N", 0.3333, 1.0, 0.3704], ["N", 0.1667, 0.1667, 0.3704], ["N", 0.3333, 0.5, 0.3704], ["N", 0.5, 0.8333, 0.3704], ["N", 0.5, 0.3333, 0.3704], ["N", 0.6667, 0.6667, 0.3704], ["N", 0.8333, 1.0, 0.3704], ["N", 0.6667, 0.1667, 0.3704], ["N", 0.8333, 0.5, 0.3704], ["N", 0.0, 0.8333, 0.3704], ["N", 1.0, 0.3333, 0.3704], ["H", 0.3333, 1.0, 0.3482], ["H", 0.1667, 0.1667, 0.3482], ["H", 0.3333, 0.5, 0.3482], ["H", 0.5, 0.8333, 0.3482], ["H", 0.6667, 0.6667, 0.3482], ["H", 0.6667, 0.1667, 0.3482], ["H", 0.8333, 0.5, 0.3482], ["H", 0.0, 0.8333, 0.3482], ["H", 1.0, 0.3333, 0.3482], ["Ga", 0.0053, 0.5046, 0.0037], ["Ga", 0.1677, 0.8319, 0.9979], ["Ga", 0.016, 0.0019, 0.9992], ["Ga", 0.1719, 0.3365, 0.0027], ["Ga", 0.3395, 0.6705, 0.0005], ["Ga", 0.3321, 0.1715, 0.9971], ["Ga", 0.5016, 0.5053, 0.004], ["Ga", 0.6687, 0.8401, 0.996], ["Ga", 0.5051, 0.0103, 0.9971], ["Ga", 0.6667, 0.3376, 0.0012], ["Ga", 0.8298, 0.6725, 0.0002], ["Ga", 0.8376, 0.1696, 0.0035], ["N", 0.1718, 0.6708, 0.0144], ["N", 0.3341, 0.0033, 0.0106], ["N", 0.1723, 0.1719, 0.0149], ["N", 0.3339, 0.5028, 0.0155], ["N", 0.5062, 0.8446, 0.0125], ["N", 0.4984, 0.3334, 0.0152], ["N", 0.6665, 0.676, 0.0148], ["N", 0.8418, 0.0006, 0.0117], ["N", 0.6693, 0.1709, 0.0138], ["N", 0.8364, 0.5054, 0.0131], ["N", 0.0035, 0.8307, 0.0142], ["N", 0.0044, 0.3379, 0.0157], ["Ga", 0.1683, 0.6685, 0.0568], ["Ga", 0.3335, 0.0007, 0.055], ["Ga", 0.168, 0.1669, 0.0568], ["Ga", 0.3333, 0.5006, 0.0574], ["Ga", 0.5021, 0.8357, 0.0554], ["Ga", 0.4987, 0.3323, 0.0569], ["Ga", 0.6672, 0.669, 0.0567], ["Ga", 0.8342, 0.998, 0.0556], ["Ga", 0.6657, 0.1665, 0.0566], ["Ga", 0.8332, 0.501, 0.0566], ["Ga", 0.001, 0.8329, 0.0563], ["Ga", 0.001, 0.3339, 0.0578], ["N", 0.0, 0.5, 0.0704], ["N", 0.1667, 0.8333, 0.0704], ["N", 0.0, 0.0, 0.0704], ["N", 0.1667, 0.3333, 0.0704], ["N", 0.3333, 0.6667, 0.0704], ["N", 0.3333, 0.1667, 0.0704], ["N", 0.5, 0.5, 0.0704], ["N", 0.6667, 0.8333, 0.0704], ["N", 0.5, 0.0, 0.0704], ["N", 0.6667, 0.3333, 0.0704], ["N", 0.8333, 0.6667, 0.0704], ["N", 0.8333, 0.1667, 0.0704], ["Ga", 0.0, 0.5, 0.113], ["Ga", 0.1667, 0.8333, 0.113], ["Ga", 0.0, 0.0, 0.113], ["Ga", 0.1667, 0.3333, 0.113], ["Ga", 0.3333, 0.6667, 0.113], ["Ga", 0.3333, 0.1667, 0.113], ["Ga", 0.5, 0.5, 0.113], ["Ga", 0.6667, 0.8333, 0.113], ["Ga", 0.5, 0.0, 0.113], ["Ga", 0.6667, 0.3333, 0.113], ["Ga", 0.8333, 0.6667, 0.113], ["Ga", 0.8333, 0.1667, 0.113], ["N", 0.1667, 0.6667, 0.1269], ["N", 0.3333, 1.0, 0.1269], ["N", 0.1667, 0.1667, 0.1269], ["N", 0.3333, 0.5, 0.1269], ["N", 0.5, 0.8333, 0.1269], ["N", 0.5, 0.3333, 0.1269], ["N", 0.6667, 0.6667, 0.1269], ["N", 0.8333, 1.0, 0.1269], ["N", 0.6667, 0.1667, 0.1269], ["N", 0.8333, 0.5, 0.1269], ["N", 0.0, 0.8333, 0.1269], ["N", 1.0, 0.3333, 0.1269], ["Ga", 0.1667, 0.6667, 0.1695], ["Ga", 0.3333, 1.0, 0.1695], ["Ga", 0.1667, 0.1667, 0.1695], ["Ga", 0.3333, 0.5, 0.1695], ["Ga", 0.5, 0.8333, 0.1695], ["Ga", 0.5, 0.3333, 0.1695], ["Ga", 0.6667, 0.6667, 0.1695], ["Ga", 0.8333, 1.0, 0.1695], ["Ga", 0.6667, 0.1667, 0.1695], ["Ga", 0.8333, 0.5, 0.1695], ["Ga", 0.0, 0.8333, 0.1695], ["Ga", 1.0, 0.3333, 0.1695], ["N", 0.0, 0.5, 0.1834], ["N", 0.1667, 0.8333, 0.1834], ["N", 0.0, 0.0, 0.1834], ["N", 0.1667, 0.3333, 0.1834], ["N", 0.3333, 0.6667, 0.1834], ["N", 0.3333, 0.1667, 0.1834], ["N", 0.5, 0.5, 0.1834], ["N", 0.6667, 0.8333, 0.1834], ["N", 0.5, 0.0, 0.1834], ["N", 0.6667, 0.3333, 0.1834], ["N", 0.8333, 0.6667, 0.1834], ["N", 0.8333, 0.1667, 0.1834], ["Ga", 0.0, 0.5, 0.2259], ["Ga", 0.1667, 0.8333, 0.2259], ["Ga", 0.0, 0.0, 0.2259], ["Ga", 0.1667, 0.3333, 0.2259], ["Ga", 0.3333, 0.6667, 0.2259], ["Ga", 0.3333, 0.1667, 0.2259], ["Ga", 0.5, 0.5, 0.2259], ["Ga", 0.6667, 0.8333, 0.2259], ["Ga", 0.5, 0.0, 0.2259], ["Ga", 0.6667, 0.3333, 0.2259], ["Ga", 0.8333, 0.6667, 0.2259], ["Ga", 0.8333, 0.1667, 0.2259], ["N", 0.1667, 0.6667, 0.2399], ["N", 0.3333, 1.0, 0.2399], ["N", 0.1667, 0.1667, 0.2399], ["N", 0.3333, 0.5, 0.2399], ["N", 0.5, 0.8333, 0.2399], ["N", 0.5, 0.3333, 0.2399], ["N", 0.6667, 0.6667, 0.2399], ["N", 0.8333, 1.0, 0.2399], ["N", 0.6667, 0.1667, 0.2399], ["N", 0.8333, 0.5, 0.2399], ["N", 0.0, 0.8333, 0.2399], ["N", 1.0, 0.3333, 0.2399], ["H", 0.3333, 1.0, 0.262], ["H", 0.1667, 0.1667, 0.262], ["H", 0.3333, 0.5, 0.262], ["H", 0.5, 0.8333, 0.262], ["H", 0.6667, 0.6667, 0.262], ["H", 0.6667, 0.1667, 0.262], ["H", 0.8333, 0.5, 0.262], ["H", 0.0, 0.8333, 0.262], ["H", 1.0, 0.3333, 0.262], ["O", 0.0017, 0.2153, 0.7077], ["Y", 0.5734, 0.9204, 0.8623], ["O", 0.342, 0.071, 0.708], ["O", 0.6806, 0.4631, 0.8524], ["O", 0.6457, 0.3549, 0.9622], ["O", 0.1917, 0.4041, 0.7756], ["Y", 0.992, 0.3438, 0.7984], ["O", 0.8117, 0.3801, 0.8039], ["O", 0.9879, 0.9863, 0.652], ["O", 0.6509, 0.831, 0.8287], ["O", 0.3698, 0.2416, 0.9572], ["O", 0.3651, 0.1414, 0.854], ["Y", 0.994, 0.8231, 0.9347], ["O", 0.0165, 0.7935, 0.6967], ["O", 0.6697, 0.8464, 0.6485], ["Si", 0.1899, 0.7114, 0.7559], ["Y", 0.5127, 0.1525, 0.6763], ["O", 0.0114, 0.9438, 0.7791], ["Si", 0.011, 0.3276, 0.9504], ["Y", 0.5764, 0.249, 0.8209], ["O", 0.5241, 0.988, 0.6481], ["O", 0.2391, 0.7006, 0.7221], ["O", 0.5361, 0.7274, 0.8945], ["Y", 0.4192, 0.7922, 0.9272], ["O", 0.1129, 0.0071, 0.9655], ["Y", 0.9351, 0.7871, 0.7451], ["O", 0.1832, 0.3651, 0.65], ["Y", 0.5991, 0.5342, 0.7714], ["Y", 0.8269, 0.8115, 0.678], ["O", 0.8184, 0.7119, 0.9621], ["O", 0.3898, 0.756, 0.8329], ["O", 0.8993, 0.2816, 0.7549], ["O", 0.4846, 0.4978, 0.8156], ["Y", 0.6312, 0.6456, 0.853], ["O", 0.9458, 0.4748, 0.8649], ["Y", 0.9566, 0.9415, 0.8743], ["O", 0.9897, 0.2907, 0.9168], ["O", 0.3465, 0.6608, 0.962], ["Y", 0.646, 0.6747, 0.9303], ["O", 0.864, 0.2055, 0.9639], ["O", 0.8203, 0.0455, 0.8769], ["O", 0.4085, 0.0582, 0.7931], ["Y", 0.1328, 0.6767, 0.6791], ["O", 0.1752, 0.4588, 0.8376], ["Si", 0.3233, 0.0325, 0.8816], ["O", 0.1923, 0.8515, 0.6498], ["Y", 0.9764, 0.2858, 0.8689], ["O", 0.7585, 0.0026, 0.7795], ["Y", 0.8804, 0.5862, 0.8259], ["Y", 0.1699, 0.0049, 0.6774], ["Y", 0.1961, 0.6622, 0.859], ["O", 0.1416, 0.3116, 0.9617], ["O", 0.8161, 0.6239, 0.7813], ["O", 0.3055, 0.5139, 0.6984], ["Y", 0.4657, 0.7697, 0.7289], ["O", 0.0935, 0.0257, 0.8352], ["O", 0.5683, 0.4401, 0.9165], ["Si", 0.6571, 0.9775, 0.6609], ["O", 0.1562, 0.8353, 0.7586], ["O", 0.4287, 0.1232, 0.9091], ["Y", 0.1755, 0.1682, 0.9273], ["O", 0.2029, 0.6377, 0.9114], ["O", 0.1521, 0.7667, 0.9573], ["O", 0.0392, 0.485, 0.96], ["O", 0.4627, 0.5128, 0.651], ["O", 0.5081, 0.6596, 0.7607], ["Y", 0.1126, 0.4132, 0.7327], ["Y", 0.7942, 0.0547, 0.9248], ["O", 0.1473, 0.2299, 0.8816], ["Y", 0.3471, 0.5811, 0.8021], ["O", 0.8012, 0.6377, 0.6513], ["O", 0.5502, 0.9811, 0.7471], ["O", 0.3316, 0.745, 0.7732], ["O", 0.58, 0.9956, 0.9083], ["O", 0.6393, 0.9636, 0.6953], ["Si", 0.0977, 0.624, 0.9371], ["O", 0.9719, 0.4644, 0.7027], ["Si", 0.5604, 0.1193, 0.924], ["O", 0.8117, 0.7244, 0.8985], ["Si", 0.324, 0.5085, 0.6637], ["O", 0.989, 0.5025, 0.6492], ["O", 0.167, 0.9829, 0.8966], ["Y", 0.8009, 0.0662, 0.7352], ["O", 0.7604, 0.5691, 0.7247], ["Y", 0.4677, 0.1241, 0.7473], ["O", 0.8246, 0.8811, 0.7217], ["O", 0.9588, 0.6072, 0.9224], ["Si", 0.5235, 0.3787, 0.9493], ["Y", 0.8059, 0.4209, 0.7541], ["O", 0.0553, 0.5598, 0.7633], ["O", 0.31, 0.6426, 0.6506], ["Y", 0.5442, 0.9305, 0.7957], ["Y", 0.1784, 0.9307, 0.8045], ["O", 0.1043, 0.7338, 0.8272], ["O", 0.3407, 0.8956, 0.8768], ["O", 0.7081, 0.2524, 0.9152], ["O", 0.5792, 0.3259, 0.7716], ["Y", 0.7742, 0.4616, 0.8959], ["O", 0.6663, 0.3246, 0.6502], ["O", 0.9562, 1.0, 0.922], ["O", 0.6586, 0.8598, 0.955], ["O", 0.6517, 0.2723, 0.713], ["Y", 0.7884, 0.4785, 0.6843], ["Y", 0.2198, 0.2472, 0.8396], ["O", 0.9869, 0.1879, 0.8267], ["O", 0.8475, 0.7683, 0.8399], ["O", 0.3452, 0.156, 0.6502], ["O", 0.5129, 0.0409, 0.9562], ["Y", 0.8757, 0.9596, 0.8104], ["Y", 0.9755, 0.3057, 0.6701], ["O", 0.5145, 0.5095, 0.964], ["O", 0.6189, 0.0871, 0.8316], ["O", 0.7958, 0.124, 0.6492]]}, "structure_after_r2scan": {"lattice_angstrom": [[9.567, 5.524, 0.0], [-9.567, 5.524, 0.0], [0.0, 0.0, 45.98]], "sites_fractional": [["Ga", 0.9956, 0.5012, 0.6092], ["Ga", 0.1672, 0.8359, 0.6101], ["Ga", 0.9953, 0.9955, 0.6123], ["Ga", 0.1687, 0.3342, 0.6096], ["Ga", 0.328, 0.6645, 0.6101], ["Ga", 0.3343, 0.1671, 0.6112], ["Ga", 0.4953, 0.5003, 0.6121], ["Ga", 0.6638, 0.8277, 0.6077], ["Ga", 0.4967, 0.9962, 0.6081], ["Ga", 0.6648, 0.3337, 0.6101], ["Ga", 0.8288, 0.6606, 0.6117], ["Ga", 0.8241, 0.1581, 0.6078], ["N", 0.1646, 0.6672, 0.5959], ["N", 0.3339, 0.0011, 0.5956], ["N", 0.1636, 0.164, 0.5976], ["N", 0.3309, 0.5002, 0.5956], ["N", 0.496, 0.8287, 0.5957], ["N", 0.4979, 0.3361, 0.597], ["N", 0.6629, 0.6618, 0.5965], ["N", 0.8317, 0.9962, 0.5955], ["N", 0.6626, 0.1651, 0.5953], ["N", 0.8294, 0.4982, 0.5954], ["N", 0.9961, 0.8302, 0.5971], ["N", 0.9958, 0.3284, 0.5977], ["Ga", 0.1668, 0.6673, 0.5538], ["Ga", 0.3332, 0.0004, 0.5536], ["Ga", 0.1661, 0.1658, 0.5546], ["Ga", 0.3338, 0.5004, 0.5537], ["Ga", 0.499, 0.8323, 0.5534], ["Ga", 0.4996, 0.3341, 0.5545], ["Ga", 0.6662, 0.6649, 0.554], ["Ga", 0.8342, 0.9995, 0.5534], ["Ga", 0.666, 0.1671, 0.5532], ["Ga", 0.8325, 0.5002, 0.5536], ["Ga", 0.999, 0.8326, 0.5546], ["Ga", 0.9999, 0.333, 0.5541], ["N", 0.0, 0.5, 0.5398], ["N", 0.1667, 0.8333, 0.5398], ["N", 0.0, 0.0, 0.5398], ["N", 0.1667, 0.3333, 0.5398], ["N", 0.3333, 0.6667, 0.5398], ["N", 0.3333, 0.1667, 0.5398], ["N", 0.5, 0.5, 0.5398], ["N", 0.6667, 0.8333, 0.5398], ["N", 0.5, 0.0, 0.5398], ["N", 0.6667, 0.3333, 0.5398], ["N", 0.8333, 0.6667, 0.5398], ["N", 0.8333, 0.1667, 0.5398], ["Ga", 0.0, 0.5, 0.4972], ["Ga", 0.1667, 0.8333, 0.4972], ["Ga", 0.0, 0.0, 0.4972], ["Ga", 0.1667, 0.3333, 0.4972], ["Ga", 0.3333, 0.6667, 0.4972], ["Ga", 0.3333, 0.1667, 0.4972], ["Ga", 0.5, 0.5, 0.4972], ["Ga", 0.6667, 0.8333, 0.4972], ["Ga", 0.5, 0.0, 0.4972], ["Ga", 0.6667, 0.3333, 0.4972], ["Ga", 0.8333, 0.6667, 0.4972], ["Ga", 0.8333, 0.1667, 0.4972], ["N", 0.1667, 0.6667, 0.4833], ["N", 0.3333, 1.0, 0.4833], ["N", 0.1667, 0.1667, 0.4833], ["N", 0.3333, 0.5, 0.4833], ["N", 0.5, 0.8333, 0.4833], ["N", 0.5, 0.3333, 0.4833], ["N", 0.6667, 0.6667, 0.4833], ["N", 0.8333, 1.0, 0.4833], ["N", 0.6667, 0.1667, 0.4833], ["N", 0.8333, 0.5, 0.4833], ["N", 0.0, 0.8333, 0.4833], ["N", 1.0, 0.3333, 0.4833], ["Ga", 0.1667, 0.6667, 0.4408], ["Ga", 0.3333, 1.0, 0.4408], ["Ga", 0.1667, 0.1667, 0.4408], ["Ga", 0.3333, 0.5, 0.4408], ["Ga", 0.5, 0.8333, 0.4408], ["Ga", 0.5, 0.3333, 0.4408], ["Ga", 0.6667, 0.6667, 0.4408], ["Ga", 0.8333, 1.0, 0.4408], ["Ga", 0.6667, 0.1667, 0.4408], ["Ga", 0.8333, 0.5, 0.4408], ["Ga", 0.0, 0.8333, 0.4408], ["Ga", 1.0, 0.3333, 0.4408], ["N", 0.0, 0.5, 0.4268], ["N", 0.1667, 0.8333, 0.4268], ["N", 0.0, 0.0, 0.4268], ["N", 0.1667, 0.3333, 0.4268], ["N", 0.3333, 0.6667, 0.4268], ["N", 0.3333, 0.1667, 0.4268], ["N", 0.5, 0.5, 0.4268], ["N", 0.6667, 0.8333, 0.4268], ["N", 0.5, 0.0, 0.4268], ["N", 0.6667, 0.3333, 0.4268], ["N", 0.8333, 0.6667, 0.4268], ["N", 0.8333, 0.1667, 0.4268], ["Ga", 0.0, 0.5, 0.3843], ["Ga", 0.1667, 0.8333, 0.3843], ["Ga", 0.0, 0.0, 0.3843], ["Ga", 0.1667, 0.3333, 0.3843], ["Ga", 0.3333, 0.6667, 0.3843], ["Ga", 0.3333, 0.1667, 0.3843], ["Ga", 0.5, 0.5, 0.3843], ["Ga", 0.6667, 0.8333, 0.3843], ["Ga", 0.5, 0.0, 0.3843], ["Ga", 0.6667, 0.3333, 0.3843], ["Ga", 0.8333, 0.6667, 0.3843], ["Ga", 0.8333, 0.1667, 0.3843], ["N", 0.1667, 0.6667, 0.3704], ["N", 0.3333, 1.0, 0.3704], ["N", 0.1667, 0.1667, 0.3704], ["N", 0.3333, 0.5, 0.3704], ["N", 0.5, 0.8333, 0.3704], ["N", 0.5, 0.3333, 0.3704], ["N", 0.6667, 0.6667, 0.3704], ["N", 0.8333, 1.0, 0.3704], ["N", 0.6667, 0.1667, 0.3704], ["N", 0.8333, 0.5, 0.3704], ["N", 0.0, 0.8333, 0.3704], ["N", 1.0, 0.3333, 0.3704], ["H", 0.3333, 1.0, 0.3482], ["H", 0.1667, 0.1667, 0.3482], ["H", 0.3333, 0.5, 0.3482], ["H", 0.5, 0.8333, 0.3482], ["H", 0.6667, 0.6667, 0.3482], ["H", 0.6667, 0.1667, 0.3482], ["H", 0.8333, 0.5, 0.3482], ["H", 0.0, 0.8333, 0.3482], ["H", 1.0, 0.3333, 0.3482], ["Ga", 0.0041, 0.501, 0.0032], ["Ga", 0.1691, 0.8331, 0.9989], ["Ga", 0.0172, 0.0001, 0.9992], ["Ga", 0.1715, 0.3341, 0.0027], ["Ga", 0.3313, 0.6675, 0.0003], ["Ga", 0.3291, 0.1671, 0.9961], ["Ga", 0.5028, 0.5032, 0.0028], ["Ga", 0.6686, 0.8351, 0.9963], ["Ga", 0.5059, 0.009, 0.9969], ["Ga", 0.6664, 0.3356, 0.0014], ["Ga", 0.8342, 0.6714, 0.0005], ["Ga", 0.8376, 0.167, 0.0033], ["N", 0.1679, 0.668, 0.0153], ["N", 0.337, 0.0037, 0.0111], ["N", 0.1726, 0.1708, 0.0151], ["N", 0.3354, 0.5035, 0.0144], ["N", 0.5029, 0.8392, 0.0117], ["N", 0.4972, 0.3316, 0.0148], ["N", 0.6681, 0.6727, 0.0144], ["N", 0.8409, 0.9976, 0.0117], ["N", 0.6699, 0.1689, 0.0139], ["N", 0.8364, 0.5027, 0.0135], ["N", 0.0046, 0.8311, 0.015], ["N", 0.004, 0.3352, 0.0159], ["Ga", 0.1673, 0.6678, 0.057], ["Ga", 0.3341, 0.0012, 0.0549], ["Ga", 0.1681, 0.1667, 0.0568], ["Ga", 0.3337, 0.5008, 0.0568], ["Ga", 0.5012, 0.835, 0.0551], ["Ga", 0.4983, 0.3321, 0.0565], ["Ga", 0.6672, 0.6685, 0.0565], ["Ga", 0.8344, 0.9977, 0.0554], ["Ga", 0.6658, 0.1663, 0.0565], ["Ga", 0.8335, 0.5009, 0.0565], ["Ga", 0.001, 0.833, 0.0566], ["Ga", 0.0009, 0.3337, 0.0577], ["N", 0.0, 0.5, 0.0704], ["N", 0.1667, 0.8333, 0.0704], ["N", 0.0, 0.0, 0.0704], ["N", 0.1667, 0.3333, 0.0704], ["N", 0.3333, 0.6667, 0.0704], ["N", 0.3333, 0.1667, 0.0704], ["N", 0.5, 0.5, 0.0704], ["N", 0.6667, 0.8333, 0.0704], ["N", 0.5, 0.0, 0.0704], ["N", 0.6667, 0.3333, 0.0704], ["N", 0.8333, 0.6667, 0.0704], ["N", 0.8333, 0.1667, 0.0704], ["Ga", 0.0, 0.5, 0.113], ["Ga", 0.1667, 0.8333, 0.113], ["Ga", 0.0, 0.0, 0.113], ["Ga", 0.1667, 0.3333, 0.113], ["Ga", 0.3333, 0.6667, 0.113], ["Ga", 0.3333, 0.1667, 0.113], ["Ga", 0.5, 0.5, 0.113], ["Ga", 0.6667, 0.8333, 0.113], ["Ga", 0.5, 0.0, 0.113], ["Ga", 0.6667, 0.3333, 0.113], ["Ga", 0.8333, 0.6667, 0.113], ["Ga", 0.8333, 0.1667, 0.113], ["N", 0.1667, 0.6667, 0.1269], ["N", 0.3333, 1.0, 0.1269], ["N", 0.1667, 0.1667, 0.1269], ["N", 0.3333, 0.5, 0.1269], ["N", 0.5, 0.8333, 0.1269], ["N", 0.5, 0.3333, 0.1269], ["N", 0.6667, 0.6667, 0.1269], ["N", 0.8333, 1.0, 0.1269], ["N", 0.6667, 0.1667, 0.1269], ["N", 0.8333, 0.5, 0.1269], ["N", 0.0, 0.8333, 0.1269], ["N", 1.0, 0.3333, 0.1269], ["Ga", 0.1667, 0.6667, 0.1695], ["Ga", 0.3333, 1.0, 0.1695], ["Ga", 0.1667, 0.1667, 0.1695], ["Ga", 0.3333, 0.5, 0.1695], ["Ga", 0.5, 0.8333, 0.1695], ["Ga", 0.5, 0.3333, 0.1695], ["Ga", 0.6667, 0.6667, 0.1695], ["Ga", 0.8333, 1.0, 0.1695], ["Ga", 0.6667, 0.1667, 0.1695], ["Ga", 0.8333, 0.5, 0.1695], ["Ga", 0.0, 0.8333, 0.1695], ["Ga", 1.0, 0.3333, 0.1695], ["N", 0.0, 0.5, 0.1834], ["N", 0.1667, 0.8333, 0.1834], ["N", 0.0, 0.0, 0.1834], ["N", 0.1667, 0.3333, 0.1834], ["N", 0.3333, 0.6667, 0.1834], ["N", 0.3333, 0.1667, 0.1834], ["N", 0.5, 0.5, 0.1834], ["N", 0.6667, 0.8333, 0.1834], ["N", 0.5, 0.0, 0.1834], ["N", 0.6667, 0.3333, 0.1834], ["N", 0.8333, 0.6667, 0.1834], ["N", 0.8333, 0.1667, 0.1834], ["Ga", 0.0, 0.5, 0.2259], ["Ga", 0.1667, 0.8333, 0.2259], ["Ga", 0.0, 0.0, 0.2259], ["Ga", 0.1667, 0.3333, 0.2259], ["Ga", 0.3333, 0.6667, 0.2259], ["Ga", 0.3333, 0.1667, 0.2259], ["Ga", 0.5, 0.5, 0.2259], ["Ga", 0.6667, 0.8333, 0.2259], ["Ga", 0.5, 0.0, 0.2259], ["Ga", 0.6667, 0.3333, 0.2259], ["Ga", 0.8333, 0.6667, 0.2259], ["Ga", 0.8333, 0.1667, 0.2259], ["N", 0.1667, 0.6667, 0.2399], ["N", 0.3333, 1.0, 0.2399], ["N", 0.1667, 0.1667, 0.2399], ["N", 0.3333, 0.5, 0.2399], ["N", 0.5, 0.8333, 0.2399], ["N", 0.5, 0.3333, 0.2399], ["N", 0.6667, 0.6667, 0.2399], ["N", 0.8333, 1.0, 0.2399], ["N", 0.6667, 0.1667, 0.2399], ["N", 0.8333, 0.5, 0.2399], ["N", 0.0, 0.8333, 0.2399], ["N", 1.0, 0.3333, 0.2399], ["H", 0.3333, 1.0, 0.262], ["H", 0.1667, 0.1667, 0.262], ["H", 0.3333, 0.5, 0.262], ["H", 0.5, 0.8333, 0.262], ["H", 0.6667, 0.6667, 0.262], ["H", 0.6667, 0.1667, 0.262], ["H", 0.8333, 0.5, 0.262], ["H", 0.0, 0.8333, 0.262], ["H", 1.0, 0.3333, 0.262], ["O", 0.0001, 0.2178, 0.7087], ["Y", 0.5869, 0.9185, 0.8612], ["O", 0.3426, 0.0714, 0.7076], ["O", 0.6911, 0.4638, 0.8524], ["O", 0.6491, 0.3521, 0.9625], ["O", 0.1394, 0.3977, 0.7794], ["Y", 0.916, 0.2606, 0.7963], ["O", 0.7987, 0.3683, 0.8027], ["O", 0.9844, 0.9826, 0.6525], ["O", 0.657, 0.8226, 0.8266], ["O", 0.3755, 0.2427, 0.9565], ["O", 0.3774, 0.1474, 0.8548], ["Y", 0.0159, 0.8159, 0.9342], ["O", 0.0157, 0.7913, 0.6966], ["O", 0.67, 0.8447, 0.6483], ["Si", 0.1939, 0.7334, 0.7519], ["Y", 0.5109, 0.1548, 0.6763], ["O", 0.0045, 0.905, 0.7823], ["Si", 0.0127, 0.322, 0.9507], ["Y", 0.5762, 0.2363, 0.821], ["O", 0.524, 0.9874, 0.6486], ["O", 0.25, 0.7222, 0.7191], ["O", 0.563, 0.725, 0.8938], ["Y", 0.4507, 0.7825, 0.928], ["O", 0.1238, 0.0079, 0.9668], ["Y", 0.9326, 0.7675, 0.7453], ["O", 0.1837, 0.367, 0.6507], ["Y", 0.5732, 0.5142, 0.7744], ["Y", 0.8247, 0.8074, 0.6795], ["O", 0.8359, 0.7088, 0.9621], ["O", 0.3958, 0.7536, 0.8318], ["O", 0.8774, 0.2819, 0.751], ["O", 0.4554, 0.4693, 0.8168], ["Y", 0.6323, 0.6344, 0.8521], ["O", 0.9583, 0.4756, 0.8646], ["Y", 0.969, 0.9362, 0.8748], ["O", 0.9965, 0.2858, 0.9171], ["O", 0.3005, 0.6501, 0.9611], ["Y", 0.6752, 0.6723, 0.9294], ["O", 0.8671, 0.1956, 0.9637], ["O", 0.8256, 0.0315, 0.8763], ["O", 0.4209, 0.0419, 0.7957], ["Y", 0.1318, 0.6772, 0.6779], ["O", 0.2022, 0.4609, 0.8464], ["Si", 0.3344, 0.0345, 0.8817], ["O", 0.19, 0.8527, 0.6494], ["Y", 0.0063, 0.2996, 0.8688], ["O", 0.7922, 0.0356, 0.7815], ["Y", 0.8828, 0.578, 0.8244], ["Y", 0.1683, 0.0038, 0.6778], ["Y", 0.2053, 0.6646, 0.8608], ["O", 0.1443, 0.3067, 0.9621], ["O", 0.7886, 0.6042, 0.782], ["O", 0.3091, 0.5198, 0.6993], ["Y", 0.4591, 0.7515, 0.7288], ["O", 0.1059, 0.0199, 0.8357], ["O", 0.5847, 0.4409, 0.9161], ["Si", 0.657, 0.9753, 0.6609], ["O", 0.2025, 0.8815, 0.7565], ["O", 0.4389, 0.1203, 0.9094], ["Y", 0.1781, 0.1623, 0.9278], ["O", 0.2358, 0.6531, 0.9111], ["O", 0.1624, 0.7732, 0.9599], ["O", 0.04, 0.4767, 0.9614], ["O", 0.4627, 0.5148, 0.6514], ["O", 0.4965, 0.6525, 0.7641], ["Y", 0.0928, 0.4158, 0.7344], ["Y", 0.8042, 0.0528, 0.9227], ["O", 0.1586, 0.2211, 0.8832], ["Y", 0.3173, 0.5632, 0.8037], ["O", 0.8024, 0.6398, 0.6511], ["O", 0.5524, 0.9638, 0.7481], ["O", 0.3105, 0.7228, 0.7716], ["O", 0.5843, 0.9872, 0.9078], ["O", 0.644, 0.9568, 0.6953], ["Si", 0.1427, 0.6325, 0.941], ["O", 0.9742, 0.4651, 0.7012], ["Si", 0.5693, 0.1141, 0.924], ["O", 0.8401, 0.71, 0.8993], ["Si", 0.3243, 0.5108, 0.6645], ["O", 0.9861, 0.5003, 0.6485], ["O", 0.1789, 0.9807, 0.8972], ["Y", 0.7993, 0.0608, 0.7339], ["O", 0.7557, 0.5688, 0.7223], ["Y", 0.4496, 0.0958, 0.7483], ["O", 0.8297, 0.878, 0.7239], ["O", 0.9991, 0.6091, 0.9232], ["Si", 0.5302, 0.3777, 0.9484], ["Y", 0.7835, 0.4153, 0.7522], ["O", 0.0334, 0.6053, 0.755], ["O", 0.3084, 0.6428, 0.6508], ["Y", 0.5459, 0.9133, 0.7956], ["Y", 0.1879, 0.9204, 0.8061], ["O", 0.1081, 0.7209, 0.8264], ["O", 0.3525, 0.9022, 0.8735], ["O", 0.7178, 0.2466, 0.9154], ["O", 0.5566, 0.3066, 0.7708], ["Y", 0.8037, 0.4716, 0.8966], ["O", 0.6642, 0.3237, 0.6495], ["O", 0.9578, 0.9867, 0.9229], ["O", 0.6509, 0.8393, 0.9552], ["O", 0.652, 0.2722, 0.7118], ["Y", 0.7886, 0.4775, 0.6829], ["Y", 0.236, 0.2494, 0.8409], ["O", 0.005, 0.1861, 0.8291], ["O", 0.8524, 0.7626, 0.8413], ["O", 0.341, 0.1562, 0.6504], ["O", 0.5236, 0.0355, 0.9562], ["Y", 0.8859, 0.9486, 0.8118], ["Y", 0.9756, 0.3055, 0.6705], ["O", 0.5217, 0.5113, 0.9627], ["O", 0.6413, 0.0859, 0.83], ["O", 0.7953, 0.1232, 0.6495]]}, "definitions": "The barrier for holes is the channel's valence edge less the insulator's, and that for electrons is the insulator's conduction edge less the channel's. By our own rule, the glass's valence edge passes over one filled level for every 20 anions, which in oxides usually puts it 0.2 to 0.7 eV under the highest, and with nitrogen can put it further. Its conduction edge passes over up to as many empty levels that are spread over fewer than ten atoms.", "run_times": ["r²SCAN and HSE06 on the channel's crystal (4 atoms): 11 s on 16 vCPUs (Intel Xeon).", "melt, quench and vibrations of the glass with PET-MAD, 6 runs (104 atoms): 2,905 to 3,006 s each on 4 vCPUs (AMD EPYC).", "r²SCAN relaxation of the glass in the DFT code, 6 runs (104 atoms): 149 to 583 s each on 16 vCPUs (AMD EPYC, Intel Xeon).", "levels of the glass in the DFT code, once with HSE06 and twice with dielectric-dependent PBE0, 6 runs (104 atoms): 224 to 432 s each on 16 vCPUs (AMD EPYC, Intel Xeon).", "melt and quench of the insulator on the channel with PET-MAD, 10 runs (281 atoms): 1,035 to 2,093 s each on 16 vCPUs (AMD EPYC).", "r²SCAN relaxation of the stack in the DFT code, 10 runs (371 atoms): 319 to 1,442 s each on 16 vCPUs (AMD EPYC, Intel Xeon)."]}